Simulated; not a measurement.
{"formula": "RbTiO(PO4)", "space_group": "Pna2_1", "property": "relaxed structure and ground state", "method": {"name": "PBE", "program": "dft", "in_general": "The crystal is relaxed with density functional theory in a plane-wave PAW code, using PBE, a GGA functional, with spin. DFT starts from a learned potential's guess (PET-MAD or PET-OMat) where that lies near the starting structure, and from the starting structure too where the guess goes far. A few collinear magnetic orders are tried wherever a moment survives, and the relaxation keeps the starting symmetry unless such an order lowers it. All this is at 0 K, for perfectly ordered crystals, without zero-point energy, spin–orbit coupling, a Hubbard U or long-range dispersion forces."}, "values": {"volume_Å3_per_atom": 14.44, "density_g_per_cm3": 3.51, "formation_energy_eV_per_atom": -2.601, "band_gap_eV": 3.1, "least_direct_gap_eV": 3.1, "magnetic_order": "none"}, "structure": {"cell": {"a": 13.136, "b": 6.594, "c": 10.671}, "sites": [["Rb", "4a", 0.1063, 0.1931, 0], ["Rb", "4a", 0.117, 0.7828, 0.2502], ["Ti", "4a", 0.1291, 0.4986, 0.5711], ["Ti", "4a", 0.2469, 0.7639, 0.8199], ["P", "4a", 0.0002, 0.3362, 0.3142], ["P", "4a", 0.1798, 0.0029, 0.5622], ["O", "4a", 0.0144, 0.4814, 0.4257], ["O", "4a", 0.015, 0.5373, 0.6914], ["O", "4a", 0.0955, 0.8011, 0.8363], ["O", "4a", 0.097, 0.2039, 0.2924], ["O", "4a", 0.1139, 0.1926, 0.5912], ["O", "4a", 0.114, 0.814, 0.532], ["O", "4a", 0.2208, 0.4568, 0.4322], ["O", "4a", 0.2228, 0.5508, 0.6844], ["O", "4a", 0.2492, 0.4592, 0.1759], ["O", "4a", 0.2497, 0.5441, 0.9463]], "relaxed_in": "PBE", "starting_structure": "a measured one from the Crystallography Open Database", "before_relaxation": {"space_group": "Pna2_1", "cell": {"a": 12.963, "b": 6.503, "c": 10.561}, "sites": [["Rb", "4a", 0.1055, 0.1921, 0], ["Rb", "4a", 0.115, 0.7835, 0.2488], ["Ti", "4a", 0.1271, 0.4997, 0.5745], ["Ti", "4a", 0.2483, 0.768, 0.8231], ["P", "4a", 0.0003, 0.3331, 0.3169], ["P", "4a", 0.1799, 0.0019, 0.5623], ["O", "4a", 0.0145, 0.4791, 0.4286], ["O", "4a", 0.0136, 0.5389, 0.6943], ["O", "4a", 0.0945, 0.8062, 0.8376], ["O", "4a", 0.0981, 0.2018, 0.2952], ["O", "4a", 0.1129, 0.1904, 0.5901], ["O", "4a", 0.1138, 0.8115, 0.5322], ["O", "4a", 0.222, 0.4607, 0.4315], ["O", "4a", 0.2226, 0.5451, 0.6845], ["O", "4a", 0.2479, 0.4579, 0.1743], ["O", "4a", 0.249, 0.5437, 0.9474]]}}, "measured": ["Measured at 293 K: a = 12.963 Å, b = 6.503 Å and c = 10.561 Å (Norberg et al., Acta Crystallographica B, 2003; COD 2103975). The relaxed volume is 3.8% larger. In the measured cell, the relaxed fractional coordinates put every atom within 0.04 Å of its measured place."], "notes_on_the_results": {"notes": ["Relaxed RbTiO(PO₄): space group Pna2_1, 64 atoms in the primitive cell, 14.44 Å³ per atom, 3.51 g/cm³", "Neighbours: Rb1 and Rb2 have 9 O at 2.78 to 3.48 Å [more O from 3.77 Å]. Ti1 and Ti2 have 6 O at 1.76 to 2.17 Å [TiO₆ octahedron, uneven bonds, angles 81 to 101°]. P1 and P2 have 4 O at 1.54 to 1.57 Å. O1, O4, O6, O9 and O10 have 1 P at 1.54 to 1.57 Å, 1 Ti at 1.98 to 2.17 Å (P–O–Ti 132 to 134°) and 2 Rb at 2.78 to 3.23 Å. O2 has 1 P at 1.57 Å, 1 Ti at 1.99 Å (P–O–Ti 135°) and 2 Rb at 2.80 and 3.14 Å. O3 and O5 have 1 P at 1.55 to 1.57 Å, 1 Ti at 2.01 to 2.04 Å (P–O–Ti 135 to 136°) and 1 Rb at 3.12 to 3.48 Å. O7 has 2 Ti at 1.80 and 1.93 Å (139° apart) and 2 Rb at 2.85 and 3.20 Å. O8 has 2 Ti at 1.76 and 2.04 Å (137° apart) and 2 Rb at 2.84 and 3.13 Å. The shortest Rb–P distance is 3.39 Å, Ti–Ti 3.50 Å, Rb–Ti 3.72 Å and Rb–Rb 3.80 Å.", "Formation energy: −2.601 eV per atom, from bcc Rb (space group Im-3m), hcp Ti (space group P6_3/mmc), black P (space group Cmce; measured enthalpies start from red P or else from white P, which lies higher) and O₂ molecules.", "Magnetism: no moments survive from a start with parallel spins.", "Band gap (PBE): 3.10 eV, direct, at Γ. The conduction bands are as low at a point near k = (0.5, 0.5, 0.17), to within 0.01 eV. Here k is in the reciprocal axes of the conventional cell."]}, "run_times": {"this_calculation": ["The learned potential PET-MAD, first guess at the structure, which DFT may not use (64 atoms): 24 s on 4 vCPUs (Intel Xeon).", "PBE single point, 2 runs (64 atoms): 33 s (54 k-points) and 47 s (12 k-points, spin-polarised) on 16 vCPUs.", "PBE relaxation (64 atoms, 12 k-points, 8 steps): 22 s on 16 vCPUs (AMD EPYC).", "PBE single point with band energies, 3 runs (64 atoms, 12 k-points): from 43 s (bands at 40 k-points) to 60 s (bands at 29 k-points) on 16 vCPUs (AMD EPYC), summing to 2.6 min.", "Together these used 70 vCPU-minutes."]}}